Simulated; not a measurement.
{"formula": "AlVO4", "space_group": "C2/m", "property": "infrared spectrum", "method": {"name": "r²SCAN, from the harmonic vibrations at Γ and the Born charges", "program": "dft", "known_error": "In our tests of r²SCAN on 200 measured infrared and Raman lines of 41 crystals, half of the frequencies were within 1.6% and nine in ten within 7%, soft ones worst, but no intensity was compared with a measurement."}, "notes": ["By symmetry, the optical modes are 12Ag + 6Bg, seen in Raman spectra alone; and 5Au + 10Bu, seen in infrared spectra alone.", "Only a few kinds of bond are examined in naming a mode's motion, so it may also stretch others.", "The lines are at their harmonic, transverse frequencies. Stability away from Γ wasn't calculated. Intensities are areas, averaged over directions and for a mole of the formula as it's written. A relative one has the largest as 100, and is null where symmetry forbids the line. Brackets give the direction of the field that is absorbed. Only the main shares of the kinetic energy are given.", "The remaining notes are on the crystal's structure and ground state.", "In our tests on thirteen oxides of pentavalent V, the gap in r²SCAN was from 13% narrower than the measured one to 30% wider, and more often wider."], "caution": "The crystal's structure or ground state is in some doubt; see the notes after the results.", "structure": {"cell": {"a": 11.665, "b": 3.601, "c": 6.372, "beta": 107.87}, "sites": [["Al", "4i", 0.2053, 0, 0.3179], ["V", "4i", 0.1012, 0, 0.7386], ["O", "4i", 0.0515, 0, 0.3465], ["O", "4i", 0.1405, 0, 0.0088], ["O", "4i", 0.2616, 0, 0.6476], ["O", "4i", 0.3667, 0, 0.3027]], "relaxed_in": "r²SCAN", "starting_structure": "a calculated one from the Alexandria database"}, "values": {"infrared_active_lines": 15, "strongest_line_cm-1": 543, "its_intensity_km_per_mol": 2184, "total_intensity_km_per_mol": 8224, "highest_polar_longitudinal_frequency_cm-1": 1077, "lines": [{"frequency_cm-1": 137, "symmetry": "Bg", "relative_intensity": null, "raman_active": true, "kinetic_energy": "V 86%"}, {"frequency_cm-1": 178, "symmetry": "Ag", "relative_intensity": null, "raman_active": true, "kinetic_energy": "O 95%"}, {"frequency_cm-1": 199, "symmetry": "Ag", "relative_intensity": null, "raman_active": true, "kinetic_energy": "V 53%, O 30%, Al 18%"}, {"frequency_cm-1": 208, "symmetry": "Au (∥ b)", "relative_intensity": 45, "raman_active": false, "kinetic_energy": "V 60%, Al 22%, O 18%"}, {"frequency_cm-1": 209, "symmetry": "Ag", "relative_intensity": null, "raman_active": true, "kinetic_energy": "V 47%, O 33%, Al 20%"}, {"frequency_cm-1": 261, "symmetry": "Bu (⊥ b)", "relative_intensity": 16, "raman_active": false, "kinetic_energy": "O 88%"}, {"frequency_cm-1": 276, "symmetry": "Bg", "relative_intensity": null, "raman_active": true, "kinetic_energy": "O 89%"}, {"frequency_cm-1": 295, "symmetry": "Au (∥ b)", "relative_intensity": 0, "raman_active": false, "kinetic_energy": "O 99%"}, {"frequency_cm-1": 298, "symmetry": "Bg", "relative_intensity": null, "raman_active": true, "kinetic_energy": "O 89%"}, {"frequency_cm-1": 303, "symmetry": "Bu (⊥ b)", "relative_intensity": 5, "raman_active": false, "kinetic_energy": "O 77%, Al 21%"}, {"frequency_cm-1": 329, "symmetry": "Bu (⊥ b)", "relative_intensity": 10, "raman_active": false, "kinetic_energy": "O 76%, Al 19%"}, {"frequency_cm-1": 342, "symmetry": "Au (∥ b)", "relative_intensity": 20, "raman_active": false, "kinetic_energy": "O 71%, Al 26%"}, {"frequency_cm-1": 359, "symmetry": "Ag", "relative_intensity": null, "raman_active": true, "kinetic_energy": "O 68%, Al 29%"}, {"frequency_cm-1": 359, "symmetry": "Bu (⊥ b)", "relative_intensity": 23, "raman_active": false, "kinetic_energy": "O 65%, Al 26%"}, {"frequency_cm-1": 362, "symmetry": "Bg", "relative_intensity": null, "raman_active": true, "kinetic_energy": "Al 60%, O 39%"}, {"frequency_cm-1": 397, "symmetry": "Ag", "relative_intensity": null, "raman_active": true, "kinetic_energy": "O 64%, Al 32%"}, {"frequency_cm-1": 424, "symmetry": "Bu (⊥ b)", "relative_intensity": 19, "raman_active": false, "kinetic_energy": "O 66%, V 33%"}, {"frequency_cm-1": 432, "symmetry": "Ag", "relative_intensity": null, "raman_active": true, "kinetic_energy": "O 84%, Al 15%"}, {"frequency_cm-1": 448, "symmetry": "Ag", "relative_intensity": null, "raman_active": true, "kinetic_energy": "O 70%, Al 18%"}, {"frequency_cm-1": 470, "symmetry": "Bu (⊥ b)", "relative_intensity": 16, "raman_active": false, "kinetic_energy": "O 52%, V 31%, Al 17%"}, {"frequency_cm-1": 490, "symmetry": "Bu (⊥ b)", "relative_intensity": 44, "raman_active": false, "kinetic_energy": "Al 70%, O 27%"}, {"frequency_cm-1": 495, "symmetry": "Ag", "relative_intensity": null, "raman_active": true, "kinetic_energy": "Al 44%, O 37%, V 18%"}, {"frequency_cm-1": 505, "symmetry": "Ag", "relative_intensity": null, "raman_active": true, "kinetic_energy": "O 89%"}, {"frequency_cm-1": 543, "symmetry": "Au (∥ b)", "relative_intensity": 100, "raman_active": false, "kinetic_energy": "O 85%", "motion": "stretches V–O"}, {"frequency_cm-1": 547, "symmetry": "Bg", "relative_intensity": null, "raman_active": true, "kinetic_energy": "O 81%, Al 18%", "motion": "stretches V–O"}, {"frequency_cm-1": 549, "symmetry": "Bu (⊥ b)", "relative_intensity": 1, "raman_active": false, "kinetic_energy": "O 89%"}, {"frequency_cm-1": 567, "symmetry": "Ag", "relative_intensity": null, "raman_active": true, "kinetic_energy": "O 67%, V 18%, Al 15%"}, {"frequency_cm-1": 771, "symmetry": "Au (∥ b)", "relative_intensity": 3, "raman_active": false, "kinetic_energy": "O 82%, Al 18%"}, {"frequency_cm-1": 833, "symmetry": "Bg", "relative_intensity": null, "raman_active": true, "kinetic_energy": "O 89%"}, {"frequency_cm-1": 872, "symmetry": "Ag", "relative_intensity": null, "raman_active": true, "kinetic_energy": "O 81%, V 19%", "motion": "stretches V–O"}, {"frequency_cm-1": 900, "symmetry": "Bu (⊥ b)", "relative_intensity": 43, "raman_active": false, "kinetic_energy": "O 84%, V 16%", "motion": "stretches V–O"}, {"frequency_cm-1": 981, "symmetry": "Ag", "relative_intensity": null, "raman_active": true, "kinetic_energy": "O 83%, V 17%", "motion": "stretches V–O"}, {"frequency_cm-1": 981, "symmetry": "Bu (⊥ b)", "relative_intensity": 31, "raman_active": false, "kinetic_energy": "O 85%", "motion": "stretches V–O"}]}, "ground_state": {"method": "r²SCAN", "program": "dft", "energy_above_hull_meV_per_atom": 11, "magnetic_order": "none"}, "notes_on_the_results": {"notes": ["The Born charges, as means over directions and each element's atoms, are 3.60 for Al, 5.24 for V and −2.21 for O. A line's dipole needn't follow from the mean Born charges, since their principal values run from 2.84 to 4.06 for Al, from 3.35 to 7.17 for V and from −5.63 to −0.73 for O.", "The remaining notes are on the crystal's structure and ground state.", "The crystal lies 11 meV per atom above another structure of this formula, one from the Materials Project in space group P-1."]}, "run_times": {"this_property": ["r²SCAN DFPT Γ-point phonons, permittivity and Born charges with their ground state (12 atoms, 120 k-points, further k-points of its own for the field's response): 20 s on 16 vCPUs (AMD EPYC)."]}}